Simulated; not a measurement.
{"formula": "LiClO4", "space_group": "Pnma", "property": "refractive index and optical absorption", "method": {"name": "r²SCAN by independent particles, moved to HSE06's gap, without excitons, local fields, phonons or spin–orbit coupling", "program": "dft", "known_error": "In our tests on 54 crystals with direct gaps over 1.2 eV, it missed the refractive index measured below the gap by 3% on average, while Abbe numbers were about a quarter too high, and absorption near the edge was often only half the measured."}, "notes": ["The onsets share the error of HSE06's gap. In our tests on 19 crystals other than halides to which it gave over 6 eV, HSE06 missed the measured gap, mostly an edge of absorption, by 0.65 eV on average, and was usually too narrow.", "The remaining notes are on the crystal's structure and ground state.", "The gap in r²SCAN is typically 20 to 30% too narrow, by our tests."], "caution": "The crystal's structure or ground state is in some doubt; see the notes after the results.", "values": {"refractive_index_at_long_wavelengths": 1.59, "electronic_permittivity": 2.52, "refractive_index_at_589_nm": 1.6, "refractive_index_at_589_nm_by_polarisation": {"along a": 1.59, "along b": 1.6, "along c": 1.6}, "birefringence_at_long_wavelengths": 0.011, "birefringence_at_589_nm": 0.012, "abbe_number": 78, "onset_of_direct_absorption_at_1_per_μm_eV": 8.91, "onset_above_band_gap_eV": 0.56, "onset_of_direct_absorption_at_10_per_μm_eV": 9.36, "direct_absorption_at_589_nm_per_μm": 0, "efficiency_of_an_ideal_solar_cell_0.5_μm_thick_by_direct_absorption_percent": 0.0}, "structure": {"cell": {"a": 8.653, "b": 6.776, "c": 4.826}, "sites": [["Li", "4a", 0, 0, 0], ["Cl", "4c", 0.1823, 0.25, 0.4642], ["O", "4c", 0.1301, 0.25, 0.7487], ["O", "4c", 0.3508, 0.25, 0.4545], ["O", "8d", 0.128, 0.0746, 0.3274]], "relaxed_in": "r²SCAN", "starting_structure": "a measured one from the Crystallography Open Database"}, "ground_state": {"method": "r²SCAN", "program": "dft", "energy_above_hull_meV_per_atom": 64, "magnetic_order": "none"}, "notes_on_the_results": {"notes": ["Every transition is moved up by 1.35 eV, which makes the least direct gap 8.39 eV, as in HSE06. The band gap in HSE06 is 8.35 eV, and without phonons nothing is absorbed between the two.", "The transition across r²SCAN's least direct gap, at Γ, is forbidden or nearly so: its Kane energy 2|p|²/m is under 0.01 eV. The first transition at that point whose mean Kane energy is 1 eV or more lies 1.53 eV higher.", "Direct absorption that is under 1 per μm, but can still matter in a thick piece, begins at the least direct gap of 8.39 eV.", "Some polarisation reaches 1 per μm at 8.84 eV, and at 9.13 eV all of them do, a spread of 0.29 eV. By axis, it is first reached at 9.02 eV along a, 9.13 eV along b and 8.84 eV along c.", "Up to 15 eV, the mean ε₂, smoothed, has peaks of 5.6 at 10.5 eV and 4.2 at 12.6 eV.", "The remaining notes are on the crystal's structure and ground state.", "Learned potentials relaxed some other structures of this formula and put them higher, and DFT didn't calculate them, so one may still be lower."]}, "run_times": {"this_property": ["HSE06 single point with band energies (24 atoms, 24 k-points, bands at 5 k-points): 23 s on 16 vCPUs (AMD EPYC).", "r²SCAN single point with independent-particle optics, 2 runs (24 atoms, 60 k-points): 16 s (1 k-point for the optics, 50 empty bands) and 6.9 min (73 empty bands) on 4 vCPUs (AMD EPYC).", "Together these used 35 vCPU-minutes."]}}